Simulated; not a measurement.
{"formula": "WSe2", "space_group": "P6_3/mmc", "property": "point defect", "of": {"defect": "V on W's site"}, "method": {"name": "r²SCAN+rVV10 supercell at one k-point, searched from several starting structures in PBEsol, corrected for its size, and set against HSE06's band edges", "program": "VASP 6.6.1, with our DFT code for the band edges and the permittivity, and pydefect 0.10.1 for the correction", "known_error": "Twenty-nine levels of Ti to Cu, nearly all in tetrahedral semiconductors, were 0.2 eV from measured ones on average, but both in gaps of over 3.5 eV were 0.8 too high; formation energies were 0.5 eV off for Schottky and Frenkel pairs, nearly all in halides, and a like calculation of neutral oxygen vacancies was 0.8 eV off. This method failed a later check on 3d metals on a host atom's site, though it would have passed without the cases in Ge. It missed 8 of 35 measured levels, and we allowed at most a fifth. With each missed one put at a band edge, it was off by 19% of the gap on average, and a guess of mid-gap by 23%. That leaves out 10 more, which it hadn't been run for. Of the 19 in hosts other than Ge it missed 1, and was off by 10%, against that guess's 24%."}, "notes": ["Charges from +1 to −1 were calculated, in a supercell of 54 atoms whose images lie 9.9 Å apart. There, at one mean-value k-point, away from Γ, VASP relaxed 13 defect structures with PBEsol, and then, with r²SCAN+rVV10, the best at each charge that the defect held. A relaxation stops, often at its first step in the second functional, once it is predicted to gain under 4 meV more in the first or 8 meV in the second, and that gain is counted. One that runs out of steps may have up to 50 meV left. The size correction (after Kumagai and Oba) uses a static permittivity of 6.4 to 14.6 by axis.", "Where V has a partly filled d or f shell, its levels are less sure, since r²SCAN misplaces such a shell.", "The remaining notes are on the crystal's structure and ground state.", "The gap in r²SCAN+rVV10 is typically 20 to 30% too narrow, by our tests."], "caution": "Some of these results are doubtful; see the notes after them.", "values": {"host_band_gap_eV": 1.5, "stable_charges": [0, -1], "transition_levels": [{"charges": "0/-1", "above_valence_band_eV": 0.3, "below_conduction_band_eV": 1.2}], "formation_energy_with_fermi_level_at_valence_band_top_eV": {"+1": 0.71, "0": 0.32, "-1": 0.62}, "formation_energy_with_fermi_level_in_mid_gap_eV": -0.13, "growth_for_these_energies": {"favours_the_defect": "most", "chemical_potentials_from_elements_at_0_K_eV": {"V": -2.55, "W": -1.82}, "in_equilibrium_with": ["solid V₅Se₈ from the Materials Project", "solid V₂Se₉ from the Materials Project"]}, "unpaired_electrons": {"0": 1, "-1": 0}}, "structure": {"cell": {"a": 3.3, "c": 13.149}, "sites": [["W", "2c", "1/3", "2/3", 0.25], ["Se", "4f", "1/3", "2/3", 0.6233]], "relaxed_in": "r²SCAN+rVV10", "starting_structure": "a measured one from the Crystallography Open Database"}, "ground_state": {"method": "r²SCAN+rVV10", "program": "our DFT code", "energy_above_hull_meV_per_atom": 0, "magnetic_order": "none"}, "notes_on_the_results": {"notes": ["Aligned by the mean electrostatic potential, HSE06's valence-band top lies 0.18 eV below r²SCAN+rVV10's, and its conduction-band bottom 0.20 eV above r²SCAN+rVV10's, whose gap is 1.12 eV with the supercell's settings. These values leave out spin–orbit coupling, which narrows the ground state's gap by 0.08 eV. Unless it is said below, a deep level stays put while those edges move, so its depth changes by that edge's shift.", "With r²SCAN+rVV10, VASP also ran the states that are stable or nearly so in a larger supercell, of 114 atoms whose images lie 14.4 Å apart, but at a charge of 0, a carrier that was held in the first cell didn't stay localised there. So they all keep the first cell's energies, of which that state's is less sure than usual.", "No positive state was found to be stable in the gap (though the crossing (+1/0) lies only 0.39 eV inside the valence band).", "At a charge of 0, with one unpaired electron and 43% of the atoms' spin on one V, it has 6 Se at 2.48 Å, where W had 6 Se at 2.53 Å. At a charge of −1, it has 6 Se at 2.48 Å, where W had 6 Se at 2.53 Å.", "The following capture's numbers are only for information, and aren't settled, since a carrier didn't stay localised in the larger supercell. At a charge of 0 the defect can capture an electron from the conduction-band bottom, which frees 1.20 eV. The atoms then move, by 0.4 amu^½ Å in mass-weighted distance, and give 0.01 eV to phonons, so the emission peaks at 1.19 eV. They relax too little within the cell for the phonons' energy to be told from noise, but by a classical estimate the band is 0.06 eV wide at half its height at 300 K. As it came, that energy is 30 meV, for a Huang–Rhys factor of 0.4, which is only for information. The two states' parabolas cross 31.7 eV up, which is the classical barrier to capture without light. Any error in HSE06's gap passes into these energies.", "With the Fermi level less than 0.88 eV below the conduction-band bottom its energy is below zero, so it would form until it had pushed the Fermi level back.", "At a charge of +1, where it isn't stable, the last carriers may be the band's own, which only so small a cell holds near the defect. Only the nearest neighbours are listed, so longer bonds may be left out."]}, "run_times": {"this_property": ["Our DFT code, r²SCAN single point, 2 runs (6 atoms): 4 s (363 k-points) and 6 s (98 k-points) on 4 vCPUs.", "Our DFT code, r²SCAN single point with band energies, 3 runs (6 atoms): from 4 s (98 k-points, bands at 27 k-points) to 15 s (243 k-points, bands at 4 k-points) on 4 vCPUs, summing to 28 s.", "Our DFT code, HSE06 single point with band energies (6 atoms, 128 k-points, bands at 3 k-points): 21 s on 16 vCPUs (AMD EPYC).", "Our DFT code, r²SCAN DFPT Γ-point phonons, permittivity and Born charges with their ground state (6 atoms, 128 k-points, 128-point k-mesh for the density and further k-points of its own for the field's response): 44 s on 4 vCPUs (AMD EPYC 9R45).", "pydefect, finite-size charge corrections, 16 runs: 2 to 4 s each on 4 vCPUs (Intel Xeon), summing to 37 s.", "Its runs, timed or not, include those on the perfect crystal, and any on an element, but not those behind its hull of competing phases."]}}